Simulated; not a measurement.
{"formula": "ZnNiF5", "space_group": "C2/c", "property": "lattice thermal conductivity", "of": {"temperature_K": 300}, "method": {"name": "the phonons' Boltzmann equation by relaxation times, with three-phonon and isotope scattering but none by spins, and wave-like tunnelling between branches, on forces from r²SCAN+U", "program": "The DFT code and phono3py 4.13, with our own scripts for the force constants", "known_error": "In our tests near 300 K, some in PBEsol, crystals that were too anharmonic for this method or had imaginary modes came out at 0.3 to 4 times the measured value."}, "notes": ["The crystal is taken as perfectly ordered, and any mixing of its elements on one kind of site, as in a solid solution, would usually lower the conductivity, and greatly if their masses differ widely.", "The forces are those of the antiferromagnetic state that was calculated, at 0 K. Heat that the spins carry is left out, and so is their scattering of phonons. That scattering would lower the lattice's part, above all where the spins are disordered. In our test at 300 K, MnF₂, MnO and MnTe, and NiO and Fe₂O₃ with a U, came out at 0.7 to 1.4 times their measured conductivities, but Cr₂O₃ at 3.4 times.", "An element's sites are numbered in the order in which the structure lists them.", "Wavevectors q are in the reciprocal axes of the conventional cell.", "The remaining notes are on the crystal's structure and ground state.", "In our tests on five chlorides and bromides, the gap in r²SCAN with a U was up to 1.5 eV too narrow. We have tested no fluoride, whose gap may be several eV too narrow.", "r²SCAN+U can choose the wrong magnetic order, or give one to a crystal that really has none."], "caution": "Some of these results are doubtful; see the notes after them.", "structure": {"cell": {"a": 8.379, "b": 5.846, "c": 7.504, "beta": 117.64}, "sites": [["Zn", "4e", 0, 0.4667, 0.25], ["Ni", "4a", 0, 0, 0], ["F", "4e", 0, 0.123, 0.25], ["F", "8f", 0.0352, 0.2993, 0.9596], ["F", "8f", 0.239, 0.0482, 0.64]], "relaxed_in": "r²SCAN+U (U = 2.4 eV on Ni)", "starting_structure": "a calculated one from the Materials Project"}, "values": {"conductivity_W_per_m_K": null}, "ground_state": {"method": "r²SCAN+U", "program": "dft", "energy_above_hull_meV_per_atom": 31, "magnetic_order": "antiferromagnetic"}, "notes_on_the_results": {"notes": ["The conductivity isn't settled, since the fitted force constants give imaginary phonons, among them a long sound wave of 17i cm⁻¹ at q = (0, 2/9, 0) (in the Brillouin zone of C2/c), with 48% of its kinetic energy on F (22% on F3 and 21% on F2), 33% on Zn and 18% on Ni, so the crystal may be unstable at 0 K in this method, though the error from the fit or the k-points can be as large in a soft mode.", "With the imaginary modes simply left out, phono3py gives 1.4 W/(m K) at 300 K, as a mean over directions, with principal values from 1.1 to 1.9. That is by relaxation times and tunnelling, and without four-phonon scattering. It may be far off, and counts as no value. In our test in DFT, five real crystals with modes of up to 110i cm⁻¹ came out at 0.3 to 1.9 times their measured conductivities.", "In its harmonic spectrum, by frozen waves, a mode at Γ or on the zone's boundary is too soft, beside the calculation's noise, to be sure of its frequency or that it's real."]}, "run_times": {"this_property": ["Drawing of randomly displaced supercells: 4 s on 4 vCPUs (Intel Xeon).", "r²SCAN+U single point, 54 runs (spin-polarised): from 55 s (112 atoms, 6 k-points) to 7.4 min (140 atoms, 12 k-points) on 16 vCPUs, summing to 2.8 h.", "PBEsol+U single point, 2 runs (28 atoms, 30 k-points, spin-polarised): 9 to 11 s each on 4 vCPUs (AMD EPYC).", "PBEsol+U single point, 2 runs (28 atoms, spin-polarised): 20 s (192 k-points) and 23 s (120 k-points) on 16 vCPUs.", "PBEsol+U search for the lowest filling of the orbitals (28 atoms, 8 k-points, spin-polarised, light settings): 34 s on 4 vCPUs (AMD EPYC).", "PBEsol+U relaxation, 2 runs (28 atoms, spin-polarised): 16 s (30 k-points, 6 steps) and 16 s (64 k-points, 2 steps) on 16 vCPUs (Intel Xeon).", "PBEsol+U single point with band energies, 2 runs (28 atoms, 120 k-points, spin-polarised): 20 s (bands at 21 k-points) and 50 s (bands at 129 k-points) on 16 vCPUs (Intel Xeon).", "PBEsol+U DFPT permittivity and Born charges with their ground state (28 atoms, 72 k-points, further k-points of its own for the field's response, spin-polarised): 2.0 min on 16 vCPUs (Intel Xeon).", "phono3py, harmonic phonons, after a fit of force constants to given forces (14 atoms, 630 q-points): 69 s on 16 vCPUs (AMD EPYC).", "phono3py, phonon Boltzmann transport by relaxation times with three-phonon scattering, after a fit of force constants to given forces (14 atoms, 630 q-points): 4.1 min on 16 vCPUs (AMD EPYC).", "Together these used 47 vCPU-hours."]}}